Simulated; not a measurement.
{"formula": "RbCaAs", "space_group": "P4/nmm", "property": "lattice thermal conductivity", "of": {"temperature_K": 600}, "method": {"name": "the phonons' Boltzmann equation with three-phonon, four-phonon and isotope scattering, and wave-like tunnelling between branches, on forces from r²SCAN+rVV10", "program": "The DFT code, phono3py 4.13 and FourPhonon 1.3, with our own scripts for the force constants", "known_error": "In our test of r²SCAN near 300 K on 7 crystals with such strongly damped phonons, it was typically a factor of 1.4 from the measured value, and mostly too low."}, "notes": ["The crystal is taken as perfectly ordered, and any mixing of its elements on one kind of site, as in a solid solution, would usually lower the conductivity, and greatly if their masses differ widely.", "The conductivity is a mean over directions, for the perfect lattice as it is at 0 K, whether or not that survives to this temperature.", "The force constants were fitted to the forces in 108 randomly displaced supercells, with Born charges found by perturbation theory with r²SCAN.", "The strongest bonds set the cubic forces' share, which says little of a loosely held atom.", "The carriers' medians are weighted by the heat that each mode carries, and that of the free path needn't be the product of the other two. These medians follow whichever modes still carry the heat, so more scattering can raise them.", "The carriers' speed along a direction is only its part that way, and the figures that name no direction are of the mean.", "Branches are counted from the lowest at each wavevector.", "The phonons' mesh has 2,025 wavevectors, and a listed mode's share of the heat is that of all its equivalent wavevectors together. The modes nearest Γ also stand for the longer waves that the mesh misses, so their shares, and those of the lowest frequencies, depend on the mesh. The four-phonon rates are sampled at random, so the lifetime and share of a mode that is scattered mostly that way can be far off.", "Tunnelling between branches is in the conductivity, and is left out of the shares of the heat and of the medians.", "The grains' walls are taken to scatter every phonon. The values by axis within one grain have the bulk crystal's tunnelling.", "Wavevectors q are in the reciprocal axes of the conventional cell.", "The remaining notes are on the crystal's structure and ground state.", "The gap in r²SCAN+rVV10 is typically 20 to 30% too narrow, by our tests."], "caution": "Some of these results are doubtful; see the notes after them.", "values": {"conductivity_W_per_m_K": 0.87, "conductivity_by_axis_W_per_m_K": {"a": 1.1, "b": 1.1, "c": 0.5}, "isotopically_pure_conductivity_W_per_m_K": 0.88, "conductivity_in_100_nm_grains_W_per_m_K": 0.77, "conductivity_by_axis_within_one_100_nm_grain_W_per_m_K": {"a": 0.95, "b": 0.95, "c": 0.42}, "frequency_below_which_heat_is_carried_in_100_nm_grains_cm-1": {"50%": 75, "90%": 207}, "percent_of_heat_by_the_lowest_three_branches_in_100_nm_grains": 37, "lattice_thermal_diffusivity_mm2_per_s": 0.73, "isochoric_heat_capacity_MJ_per_m3_K": 1.19, "heat_carriers": {"median_free_path_nm": 2.1, "median_speed_km_per_s": 1.8, "median_lifetime_ps": 1.4, "percent_of_heat_capacity_that_carries_half_the_heat": 6.7}, "heat_carriers_along_the_best_direction": {"median_speed_km_per_s": 1.4, "median_lifetime_ps": 1.3, "percent_of_heat_capacity_that_carries_half_the_heat": 5.1}, "heat_carriers_along_the_worst_direction": {"median_speed_km_per_s": 1.4, "median_lifetime_ps": 4.9, "percent_of_heat_capacity_that_carries_half_the_heat": 0.44}, "frequency_below_which_heat_is_carried_cm-1": {"50%": 64, "90%": 204}, "percent_of_heat_by_frequency_cm-1": {"0 to 25": 28, "25 to 50": 16, "50 to 75": 12, "75 to 100": 7, "100 to 125": 7, "125 to 150": 4, "150 to 175": 7, "175 to 200": 8, "200 to 225": 6, "225 to 250": 5}, "percent_of_heat_by_branch": {"1": 15, "2": 15, "3": 14, "4": 2, "5": 4, "6": 4, "7 to 18": 46}, "modes_that_carry_the_most_heat": [{"branch": 3, "at": "q = (1/15, 0, 0)", "equivalent_wavevectors": 4, "frequency_cm-1": 17, "speed_km_per_s": 3.7, "lifetime_ps": 26, "percent_of_heat": 3.3}, {"branch": 2, "at": "q = (1/15, 0, 0)", "equivalent_wavevectors": 4, "frequency_cm-1": 11, "speed_km_per_s": 2.4, "lifetime_ps": 46, "percent_of_heat": 2.5}, {"branch": 2, "at": "q = (1/15, 0, 1/9)", "equivalent_wavevectors": 8, "frequency_cm-1": 13, "speed_km_per_s": 2.0, "lifetime_ps": 34, "percent_of_heat": 2.2}, {"branch": 3, "at": "q = (1/15, 0, 1/9)", "equivalent_wavevectors": 8, "frequency_cm-1": 22, "speed_km_per_s": 3.3, "lifetime_ps": 11, "percent_of_heat": 2.1}, {"branch": 1, "at": "q = (1/15, 0, 1/9)", "equivalent_wavevectors": 8, "frequency_cm-1": 13, "speed_km_per_s": 2.2, "lifetime_ps": 22, "percent_of_heat": 1.8}, {"branch": 3, "at": "q = (0, 0, 1/9)", "equivalent_wavevectors": 2, "frequency_cm-1": 16, "speed_km_per_s": 3.5, "lifetime_ps": 25, "percent_of_heat": 1.5}, {"branch": 1, "at": "q = (1/15, 1/15, 1/9)", "equivalent_wavevectors": 8, "frequency_cm-1": 15, "speed_km_per_s": 2.0, "lifetime_ps": 26, "percent_of_heat": 1.5}, {"branch": 2, "at": "q = (1/15, 1/15, 1/9)", "equivalent_wavevectors": 8, "frequency_cm-1": 17, "speed_km_per_s": 2.4, "lifetime_ps": 15, "percent_of_heat": 1.2}], "heat_capacity_weighted_anharmonic_linewidth_percent_of_frequency": 6.9, "that_linewidth_without_four_phonon_scattering_percent": 4.6, "cubic_forces_at_classical_thermal_displacements_percent_of_harmonic": 28, "four_phonon_percent_of_heat_carrying_phonons_scattering": 26, "tunnelling_percent_of_conductivity": 12}, "structure": {"origin_choice": 2, "cell": {"a": 5.114, "c": 7.887}, "sites": [["Rb", "2c", 0.25, 0.25, 0.3733], ["Ca", "2a", 0.75, 0.25, 0], ["As", "2c", 0.25, 0.25, 0.8135]], "relaxed_in": "r²SCAN+rVV10", "starting_structure": "a calculated one from the Materials Project"}, "ground_state": {"method": "r²SCAN+rVV10", "program": "dft", "energy_above_hull_meV_per_atom": 0, "magnetic_order": "none"}, "notes_on_the_results": {"notes": ["The conductivity would be 38% higher without four-phonon scattering, and 1% lower in the relaxation-time approximation.", "Our own correction for the longest sound waves, which phono3py's mesh samples poorly, gives 7% of the conductivity.", "Tunnelling isn't calculated again for the mean values without four-phonon scattering, with one isotope of each element and in grains, but is held at 0.10 W/(m K).", "By the fitted force constants, the lowest optical mode at Γ is 49 cm⁻¹, moving the atoms mostly perpendicular to c, with 57% of its kinetic energy on Rb, 29% on As and 13% on Ca; and the lowest mode of the waves that double the cell, at Z, is 24 cm⁻¹, moving the atoms mostly perpendicular to c, with 56% of its kinetic energy on As, 29% on Ca and 15% on Rb. Under 40 cm⁻¹ the fit can be off by tens of cm⁻¹, and can hide a weak instability.", "At 600 K its phonons are strongly damped. Heat then also shifts their frequencies, which is left out, and can change the value by a third or more.", "A separate calculation of its harmonic spectrum, by frozen waves, found no imaginary mode at its own wavevectors."]}, "run_times": {"this_property": ["Drawing of randomly displaced supercells: 1 s on 4 vCPUs (AMD EPYC).", "r²SCAN+rVV10 single point, 68 runs: from 8 s (30 atoms, 2×2×2 k-mesh) to 25 s (30 atoms, 18 k-points) on 16 vCPUs, summing to 14 min.", "r²SCAN+rVV10 single point, 44 runs: from 16 s (18 atoms, 12 k-points) to 29 s (24 atoms, 2×2×2 k-mesh) on 4 vCPUs (AMD EPYC), summing to 16 min.", "r²SCAN DFPT permittivity and Born charges with their ground state (6 atoms, 72 k-points, further k-points of its own for the field's response): 36 s on 4 vCPUs (AMD EPYC).", "phono3py and FourPhonon, phonon Boltzmann transport with three-phonon scattering and randomly sampled four-phonon processes, after a fit of force constants to given forces (6 atoms, 2,025 three-phonon q-points): 3.0 min on 16 vCPUs (Intel Xeon).", "Together these used 5.6 vCPU-hours."]}}